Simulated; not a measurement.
{"formula": "InAlAs2", "space_group": "I-42d", "property": "refractive index and optical absorption", "method": {"name": "r²SCAN+rVV10 by independent particles, moved to HSE06's gap, without excitons, local fields, phonons or spin–orbit coupling", "program": "dft", "known_error": "In our tests on 54 crystals with direct gaps over 1.2 eV, it missed the refractive index measured below the gap by 3% on average, while Abbe numbers were about a quarter too high, and absorption near the edge was often only half the measured."}, "notes": ["The onsets share the error of HSE06's gap. In our tests on 150 semiconductors to which it gave 1 to 4 eV, HSE06 missed the measured gap by 0.3 eV on average, and was up to about 1 eV too narrow in ionic ones.", "The remaining notes are on the crystal's structure and ground state.", "The gap in r²SCAN+rVV10 is typically 20 to 30% too narrow, by our tests."], "caution": "Some of these results are doubtful; see the notes after them.", "values": {"refractive_index_at_long_wavelengths": 3.07, "electronic_permittivity": 9.41, "refractive_index_at_589_nm": 3.52, "refractive_index_at_589_nm_by_polarisation": {"across c": 3.54, "along c": 3.47}, "birefringence_at_long_wavelengths": 0.04, "birefringence_at_589_nm": 0.065, "abbe_number": null, "onset_of_direct_absorption_at_1_per_μm_eV": 1.71, "onset_above_band_gap_eV": 0.06, "onset_of_direct_absorption_at_10_per_μm_eV": 2.82, "direct_absorption_at_589_nm_per_μm": 3.6, "efficiency_of_an_ideal_solar_cell_0.5_μm_thick_by_direct_absorption_percent": 26.9}, "structure": {"cell": {"a": 5.871, "c": 11.693}, "sites": [["In", "4a", 0, 0, 0], ["Al", "4b", 0, 0, 0.5], ["As", "8d", 0.2761, 0.25, 0.125]], "relaxed_in": "r²SCAN+rVV10", "starting_structure": "a calculated one from the Alexandria database"}, "ground_state": {"method": "r²SCAN+rVV10", "program": "dft", "energy_above_hull_meV_per_atom": 0, "magnetic_order": "none"}, "notes_on_the_results": {"notes": ["Every transition is moved up by 0.30 eV, which makes the least direct gap 1.64 eV, as in HSE06. That is also its band gap.", "The transition across r²SCAN+rVV10's least direct gap, at Γ, is allowed: its Kane energy 2|p|²/m is 15 eV, as a mean over polarisations (16 across c and 15 along c). That is summed over the 3 transitions within about 0.03 eV of the lowest.", "The polarisations' onsets lie close together: their spread, from where one reaches 1 per μm to where all do, is 0.02 eV.", "Up to 9 eV, the mean ε₂, smoothed, has a peak of 22 at 4.7 eV.", "Light of 589 nm lies above the direct gap, so the index there is the real part of a complex one, which we haven't tested and which can change fast with the wavelength. The mean index rises by 0.3204 from 656 to 486 nm, for an Abbe number of 7.9, which doesn't count, since the crystal absorbs at or near those wavelengths.", "Sunlight (AM1.5G) offers 24.2 mA/cm² above the band gap of 1.64 eV, of which a film 500 nm thick on a mirror, with no reflection at its front, absorbs 21.8. With only the radiative loss of a perfect absorber with that gap, a film's efficiency would be 26.9%.", "Spin–orbit coupling, which is left out, narrows the band gap by 0.09 eV, and may move the onsets by as much.", "The remaining notes are on the crystal's structure and ground state.", "An estimate puts this formula's other structure higher. It rests on a stored DFT result in the DFT code's r²SCAN, shifted by a fit to the scale of the DFT code's r²SCAN+rVV10. Only the shift depends on a structure that a learned potential relaxed."]}, "run_times": {"this_property": ["HSE06 single point with band energies (8 atoms, 75 k-points, bands at 3 k-points): 32 s on 16 vCPUs (AMD EPYC).", "r²SCAN+rVV10 single point with independent-particle optics, 2 runs (8 atoms, 75 k-points): 15 s (1 k-point for the optics, 13 empty bands) and 44 s (38 empty bands) on 4 vCPUs (AMD EPYC).", "Together these used 12 vCPU-minutes."]}}